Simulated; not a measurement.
{"formula": "CsAgCuCl4", "space_group": "P2_1/m", "property": "relaxed structure and formation energy", "method": {"name": "r²SCAN+rVV10", "program": "dft"}, "notes": ["DFT took every step of the relaxation. No distortion of lower symmetry was looked for, except any that an order of spins or orbitals brings, so the crystal may be unstable against one.", "The hull is built from a list of measured and predicted phases of these elements, in the same method. Most of those were relaxed by a learned potential and then loosely by DFT, which in a few left the potential's cell as it was.", "In our tests the cohesive energies of 22 transition metals missed by 0.4 eV per atom on average, and a compound carries its elements' errors in proportion.", "A label such as Cl1 counts that element's sites, in the structure's order.", "The formation energy is relative to bcc Cs, fcc Ag, fcc Cu and Cl₂ molecules.", "Our list of phases has no other structure of this formula, so none was compared.", "r²SCAN binds monovalent Cu in halides too weakly against divalent Cu and the metal, by 0.3 to 0.5 eV for each Cu atom in our tests against measurement. So it makes the real CuCl, CuBr and CuI unstable, and halides with less Cu too stable.", "Without a U, r²SCAN+rVV10 can turn an insulating oxide or halide with moments into a metal.", "r²SCAN+rVV10 can give a metal moments that are too large, or that the real one lacks, and can choose the wrong order."], "caution": "Some of these results are doubtful; see the notes after them.", "values": {"formation_energy_eV_per_atom": -1.179, "energy_above_hull_meV_per_atom": 69, "cohesive_energy_eV_per_atom": 3.08, "band_gap_eV": 0.0, "states_at_fermi_level_per_eV_per_atom": 0.21, "unenhanced_sommerfeld_coefficient_mJ_per_K2_per_mol_of_atoms": 0.49, "density_g_per_cm3": 4.02, "volume_Å3_per_atom": 26.32, "magnetic_order": "ferromagnetic", "kind_of_order_is_decided_in_this_method": false, "net_moment_μB_per_formula_unit": 1.0, "dimensions_of_bonding": 3, "is_polar": false, "nearest_neighbours_Å": {"Cu–Cl": 2.2, "Ag–Cl": 2.51, "Cs–Cl": 3.3}, "neighbours": {"Cs": "11 Cl at 3.30 to 3.86 Å and 1 Cu at 3.86 Å", "Ag": "5 Cl (1 at 2.51, 2 at 2.67 and 2 at 2.75 Å) and 1 Cu at 2.69 Å", "Cu": "4 Cl (1 at 2.20, 1 at 2.21 and 2 at 2.32 Å) and 1 Ag at 2.69 Å [CuCl₄ tetrahedron, angles 103 to 116°]", "Cl1": "1 Cu at 2.21 Å, 1 Ag at 2.51 Å (Cu–Cl–Ag 114°) and 1 Cs at 3.30 Å", "Cl2": "1 Cu at 2.20 Å and 4 Cs (1 at 3.47, 1 at 3.51 and 2 at 3.59 Å)", "Cl3": "1 Cu at 2.32 Å, 2 Ag at 2.67 and 2.75 Å and 3 Cs (1 at 3.69, 1 at 3.79 and 1 at 3.86 Å)"}, "shortest_distances_of_other_pairs_Å": {"Ag–Ag": 3.85}, "lowest_mixture_of_other_formulas": [{"formula": "CsCuCl3", "space_group": "P6_122", "share_of_atoms": 0.714, "formation_energy_eV_per_atom": -1.479, "structure_is_from": "the Materials Project"}, {"formula": "AgCl", "space_group": "Fm-3m", "share_of_atoms": 0.286, "formation_energy_eV_per_atom": -0.673, "structure_is_from": "the Materials Project"}], "energy_above_that_mixture_meV_per_atom": 69, "lower_form_from_a_second_start": {"space_group": "P2_1/m", "cell": {"a": 5.333, "b": 7.319, "c": 10.031, "beta": 104.58}, "sites": [["Cs", "2e", 0.2202, 0.25, 0.3677], ["Ag", "2e", 0.5757, 0.25, 1.0072], ["Cu", "2e", 0.0889, 0.25, 0.7907], ["Cl", "2e", 0.0571, 0.25, 0.0056], ["Cl", "2e", 0.8227, 0.25, 0.5859], ["Cl", "4f", 0.3546, -0.0013, 0.7909]]}}, "structure": {"cell": {"a": 5.942, "b": 7.151, "c": 9.114, "beta": 107.95}, "sites": [["Cs", "2e", 0.2263, 0.25, 0.4108], ["Ag", "2e", 0.6112, 0.25, 0.984], ["Cu", "2e", 0.1514, 0.25, 0.8163], ["Cl", "2e", 0.05, 0.25, 0.0305], ["Cl", "2e", 0.8223, 0.25, 0.622], ["Cl", "4f", 0.3715, -0.0043, 0.7803]], "relaxed_in": "r²SCAN+rVV10", "before_relaxation": {"source": "a calculated one from the Alexandria database", "space_group": "P2_1/m", "cell": {"a": 6.178, "b": 7.382, "c": 9.498, "beta": 108.64}, "sites": [["Cs", "2e", 0.2263, 0.25, 0.3966], ["Ag", "2e", 0.6067, 0.25, 0.9933], ["Cu", "2e", 0.1378, 0.25, 0.808], ["Cl", "2e", 0.0282, 0.25, 0.0115], ["Cl", "2e", 0.8313, 0.25, 0.5995], ["Cl", "4f", 0.3643, 0.0035, 0.7933]]}}, "notes_on_the_results": {"notes": ["The states at the Fermi level are averaged over about 0.1 eV. Its bands overlap so little that this average may be what gives it most of them, so they and the Sommerfeld coefficient are only rough.", "A second start reached a lower form with another magnetic state, so the kind of order isn't decided.", "Through its 5 Cl, Ag shares edges with 2 Ag and 1 Cu, and corners with 3 Cu. Through its 4 Cl, Cu shares an edge with 1 Ag, and corners with 3 Ag. That count leaves out Cs.", "Started from a learned potential's guess instead, DFT relaxes the crystal into another form, with space group P2_1/m and 27.07 Å³ per atom, which is 5 meV per atom lower. That form is antiferromagnetic, with moments of up to 0.50 μB within atomic spheres.", "Neighbours in that form: Cs has 9 Cl at 3.40 to 3.70 Å. Ag has 6 Cl at 2.57 to 2.86 Å and 1 Cu at 2.94 Å [AgCl₆ octahedron, uneven bonds, angles 77 to 103°]. Cu has 4 Cl (1 at 2.18, 1 at 2.20 and 2 at 2.32 Å) and 1 Ag at 2.94 Å [CuCl₄, with angles of 101, 105 and 137°]. Cl1 has 1 Cu at 2.20 Å, 2 Ag at 2.57 and 2.76 Å and 1 Cs at 3.52 Å. Cl2 has 1 Cu at 2.18 Å and 4 Cs (1 at 3.40, 1 at 3.41 and 2 at 3.70 Å). Cl3 has 1 Cu at 2.32 Å, 2 Ag at 2.68 and 2.86 Å and 2 Cs at 3.58 Å. The shortest Ag–Ag distance is 3.74 Å.", "The other values and the later notes are of the crystal, and not of that form.", "The magnetic order is undecided, since the lowest states are too close to rank with confidence.", "It has no gap, as the valence and conduction bands overlap, by at least 0.06 eV."], "on_the_method": {"known_error": "On compounds with a large volume per atom in our tests, it missed measured formation enthalpies by 0.06 eV per atom and volumes by 1.7% on average. Its competing phases and elements may have used any of our builds. Put on one zero, their energies agreed within 0.13 meV per atom in nine of ten, but about one magnetic run in fifty ended in another state."}}, "run_times": {"relaxation_and_ground_state": ["The learned potential PET-MAD, first guess at the structure, which DFT may not use (14 atoms): 14 s on 4 vCPUs (Intel Xeon).", "r²SCAN+rVV10 single point, 5 runs (14 atoms): from 16 s (36 k-points, light settings) to 75 s (30 k-points, spin-polarised) on 4 vCPUs (Intel Xeon), summing to 3.5 min.", "r²SCAN+rVV10 single point, 32 runs (spin-polarised): from 8 s (14 atoms, 36 k-points, light settings) to 60 s (28 atoms, 120 k-points) on 16 vCPUs (Intel Xeon), summing to 12 min.", "r²SCAN+rVV10 relaxation, 3 runs (14 atoms, spin-polarised): from 34 s (120 k-points, 4 steps) to 44 s (108 k-points, 6 steps) on 16 vCPUs (Intel Xeon), summing to 2.0 min.", "r²SCAN+rVV10 single point with band energies, 3 runs (14 atoms, 240 k-points, spin-polarised): from 44 s (bands at 10 k-points) to 2.0 min (bands at 176 k-points) on 16 vCPUs, summing to 3.6 min.", "Together these used 4.9 vCPU-hours."]}}